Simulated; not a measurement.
{"formula": "Rb2Zn3PdF12", "space_group": "R-3m", "property": "relaxed structure and formation energy", "method": {"name": "r²SCAN", "program": "dft", "known_error": "On oxides and halides in our tests, it missed measured formation enthalpies by 0.07 eV per atom and volumes by 1% on average. Its competing phases and elements may have used any of our builds. Put on one zero, their energies agreed within 0.13 meV per atom in nine of ten, but about one magnetic run in fifty ended in another state."}, "notes": ["A learned potential took the relaxation's first steps, and DFT finished it. No distortion of lower symmetry was looked for, except any that an order of spins or orbitals brings, so the crystal may be unstable against one.", "The hull is built from a list of measured and predicted phases of these elements, in the same method. Most of those were relaxed by a learned potential and then loosely by DFT, which in a few left the potential's cell as it was.", "In our tests the cohesive energies of 22 transition metals missed by 0.4 eV per atom on average, and a compound carries its elements' errors in proportion.", "A label such as F1 counts that element's sites, in the structure's order.", "The formation energy is relative to bcc Rb, hcp Zn, fcc Pd (ferromagnetic in r²SCAN, unlike the real metal; the moments lower that metal by about 10 meV per Pd atom) and F₂ molecules.", "Our list of phases has no other structure of this formula, so none was compared.", "In our tests on compounds of Rh, Ir, Pd, Pt or Au with oxygen or a halogen, the gap in r²SCAN was typically 30 to 50% narrower than HSE06's, which may itself be too wide."], "values": {"formation_energy_eV_per_atom": -2.416, "energy_above_hull_meV_per_atom": 50, "cohesive_energy_eV_per_atom": 3.56, "band_gap_eV": 1.1, "gap_is_direct": false, "least_direct_gap_eV": 1.13, "density_g_per_cm3": 4.13, "volume_Å3_per_atom": 15.68, "magnetic_order": "none", "dimensions_of_bonding": 3, "is_polar": false, "nearest_neighbours_Å": {"Pd–F": 1.92, "Zn–F": 1.96, "Rb–F": 2.91}, "neighbours": {"Rb": "9 F (3 at 2.91, 3 at 3.40 and 3 at 3.46 Å) [6 more F at 3.65 Å]", "Zn": "6 F (4 at 1.96 and 2 at 2.12 Å) [ZnF₆ octahedron, angles 85 to 95°]", "Pd": "6 F at 1.92 Å [PdF₆ octahedron]", "F1": "1 Pd at 1.92 Å, 1 Zn at 2.12 Å (Pd–F–Zn 136°) and 1 Rb at 3.40 Å", "F2": "2 Zn at 1.96 Å (134° apart) and 2 Rb at 2.91 and 3.46 Å"}, "shortest_distances_of_other_pairs_Å": {"Zn–Zn": 3.61, "Zn–Pd": 3.75, "Rb–Rb": 3.87}, "lowest_mixture_of_other_formulas": [{"formula": "ZnF2", "space_group": "P4_2/mnm", "share_of_atoms": 0.5, "formation_energy_eV_per_atom": -2.591, "structure_is_from": "the Materials Project"}, {"formula": "Rb2PdF6", "space_group": "Fm-3m", "share_of_atoms": 0.5, "formation_energy_eV_per_atom": -2.34, "structure_is_from": "the Materials Project"}], "energy_above_that_mixture_meV_per_atom": 50}, "structure": {"cell": {"a": 7.228, "c": 18.707}, "sites": [["Rb", "6c", 0, 0, 0.3964], ["Zn", "9d", 0.5, 0, 0.5], ["Pd", "3a", 0, 0, 0], ["F", "18h", 0.1284, 0.8716, 0.9438], ["F", "18h", 0.1331, 0.8669, 0.191]], "relaxed_in": "r²SCAN", "before_relaxation": {"source": "a calculated one from the Alexandria database", "space_group": "R-3m", "cell": {"a": 7.341, "c": 19.113}, "sites": [["Rb", "6c", 0, 0, 0.3943], ["Zn", "9d", 0.5, 0, 0.5], ["Pd", "3a", 0, 0, 0], ["F", "18h", 0.1293, 0.8707, 0.9443], ["F", "18h", 0.1336, 0.8664, 0.1916]]}}, "notes_on_the_results": {"notes": ["Through its 6 F, Zn shares corners with 4 Zn (Zn–F–Zn 134°) and 2 Pd. Through its 6 F, Pd shares corners with 6 Zn. That count leaves out Rb.", "No moments survive from a start with parallel spins.", "The band gap is indirect, from Γ to a point near k = (0.32, 0, 1.03). The least direct gap lies at the zone-boundary point k = (0, 0, 1.5). Here k is in the reciprocal axes of the conventional cell."]}, "run_times": {"relaxation_and_ground_state": ["The learned potential PET-MAD, first guess at the structure, which DFT may not use (18 atoms): 14 s on 4 vCPUs (AMD EPYC).", "r²SCAN single point, 2 runs (18 atoms): 15 s (5×5×5 k-mesh) and 23 s (50 k-points, spin-polarised) on 4 vCPUs (Intel Xeon).", "r²SCAN relaxation (18 atoms, 4×4×4 k-mesh, 6 steps): 11 s on 16 vCPUs (Intel Xeon).", "r²SCAN single point with band energies, 3 runs (18 atoms, 50 k-points): from 13 s (bands at 11 k-points) to 21 s (bands at 17 k-points) on 4 vCPUs (Intel Xeon), summing to 54 s.", "Together these used 10 vCPU-minutes."]}}